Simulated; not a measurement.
{"series": "Rh(hfac)(CO)2* → Rh(CO)2* + hfac* (hfac is hexafluoroacetylacetonate, C5HO2F6) on Rh(111)", "what_changes": "the layer that covers the face", "about": "These values are gathered from the members' own records, and the series may have further members that aren't given here. A pair of members is compared in the methods that have both. The methods disagree on it if two put it in opposite orders, each by more than any stated margin, and it's otherwise too close to tell if one is within that margin. Signs are counted likewise. A percentage is null where the mean size is within the margin. Agreement between methods doesn't show that they're right.", "quantities": [{"quantity": "the top above the free molecule, in eV", "methods_and_checks": ["Plane-wave PAW DFT. rev-vdW-DF2 made the structures and vibrations, from starts that learned potentials proposed, and r²SCAN+rVV10, optB88-vdW and RPBE are single points on those structures. optB88-vdW is close kin to rev-vdW-DF2, so their agreement shows little. RPBE has no dispersion, so it binds large fragments too weakly, to the slab and to each other. A star marks what is adsorbed. Energies are electronic, with no zero-point energy unless they say so. PET-MAD ran with D3 dispersion. A covered cell keeps its whole layer, and no barrier to getting through that is counted. Against 15 barriers of small molecules on Ru, Rh, Ir and NiAl, derived from measurements (three are those of functionals that match molecular beams, one of them RPBE), the mean absolute error was 0.41 eV (46% of the mean size) in rev-vdW-DF2, 0.50 (55%) in r²SCAN+rVV10, 0.35 (39%) in optB88-vdW and 0.16 (18%) in RPBE. On average rev-vdW-DF2 put the 7 from the gas 0.56 eV (77%) too low, the 5 splittings on the surface 0.29 eV (31%) too low and the 3 recombinations 0.28 eV (22%) too high. In rev-vdW-DF2, 29 differences between them of over 0.2 eV (0.87 on average) were 58% off, and 86% had the right sign. So rev-vdW-DF2 missed our pass mark (0.2 eV and 25%, with differences under 50% off and 85% right in sign). RPBE met it. Trends between faces are barely tested. No measured case had a halogen, a precursor or a large ligand, or was on Mo or a silicide. That check is of clean faces. Among spectators only two values were checked, water's binding among O on Ru and CO's barrier to burning among O on Rh (with 0.44 of a layer, against the measured 0.5), and the mean absolute error was 0.18 eV (20% of the mean size) in rev-vdW-DF2, 0.33 (37%) in r²SCAN+rVV10, 0.18 (21%) in optB88-vdW and 0.27 (30%) in RPBE. These are too few for a pass."], "members": [{"member": "none", "rev-vdW-DF2": -2.52, "r²SCAN+rVV10": -3.37, "optB88-vdW": -2.52, "RPBE": 0.47}, {"member": "hfac*, 1 in the cell, or 0.6 a nm² (hfac is hexafluoroacetylacetonate, C5HO2F6)", "note": "The saddle's mode hardly changes the reacting Rh–O distance, so it's mainly another motion, such as a turn, a slide or an approach to the slab.", "rev-vdW-DF2": -2.41, "r²SCAN+rVV10": -3.36, "optB88-vdW": -2.47, "RPBE": 0.93}, {"member": "CH3*, 4 in the cell, or 2.5 a nm²", "note": "Its own record lists doubts.", "rev-vdW-DF2": -2.48, "r²SCAN+rVV10": -3.15, "optB88-vdW": -2.8, "RPBE": 0.22}, {"member": "I*, 4 in the cell, or 2.5 a nm²", "note": "Its own record lists doubts.", "rev-vdW-DF2": -2.22, "r²SCAN+rVV10": -2.94, "optB88-vdW": -2.34, "RPBE": 0.88}, {"member": "C2H5*, 7 in the cell, or 4.5 a nm²", "rev-vdW-DF2": -0.35, "r²SCAN+rVV10": -1.18, "optB88-vdW": -0.35, "RPBE": 4.03}, {"member": "CO*, 9 in the cell, or 5.7 a nm²", "note": "Its own record lists doubts.", "rev-vdW-DF2": -1.58, "r²SCAN+rVV10": -2.64, "optB88-vdW": -1.71, "RPBE": 2.53}, {"member": "NH*, 9 in the cell, or 5.7 a nm²", "note": "Its own record lists doubts.", "rev-vdW-DF2": -0.26, "r²SCAN+rVV10": -0.96, "optB88-vdW": -0.43, "RPBE": 2.56}, {"member": "H*, 12 in the cell, or 7.6 a nm²", "note": "Its own record lists doubts.", "rev-vdW-DF2": -2.16, "r²SCAN+rVV10": -2.92, "optB88-vdW": -2.21, "RPBE": 0.66}, {"member": "O*, 12 in the cell, or 7.6 a nm²", "note": "Its own record lists doubts. ", "rev-vdW-DF2": 0.66, "r²SCAN+rVV10": 0.04, "optB88-vdW": 0.57, "RPBE": 3.4}, {"member": "Si*, 16 in the cell, or 10.2 a nm²", "note": "Its own record lists doubts.", "rev-vdW-DF2": -2.75, "r²SCAN+rVV10": -3.56, "optB88-vdW": -2.87, "RPBE": -0.89}, {"member": "Al*, 18 in the cell, or 11.4 a nm²", "note": "Its own record lists doubts. ", "rev-vdW-DF2": -4.83, "r²SCAN+rVV10": -5.55, "optB88-vdW": -5.04, "RPBE": -2.87}, {"member": "Zn*, 25 in the cell, or 15.9 a nm²", "rev-vdW-DF2": -0.52, "r²SCAN+rVV10": -1.16, "optB88-vdW": -0.74, "RPBE": 1.83}, {"member": "B*, 37 in the cell, or 23.5 a nm²", "note": "The Rh–O distance is already 2.46 Å in the minimum before this saddle, which is past what counts as a bond. Its own record lists doubts. ", "r²SCAN+rVV10": -3.24, "optB88-vdW": -2.89, "RPBE": -0.35}]}]}